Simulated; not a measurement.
{"formula": "KGeTaS5", "space_group": "P-1", "property": "band gap", "method": {"name": "HSE06, without phonons or spin–orbit coupling, but for the values that name the coupling", "program": "dft", "known_error": "In our tests on 150 semiconductors to which it gave 1 to 4 eV, HSE06 missed the measured gap by 0.3 eV on average, and was up to about 1 eV too narrow in ionic ones."}, "notes": ["The change that spin–orbit coupling makes to the gap is from HSE06 made self-consistent with it.", "Coordinates of k are in the reciprocal axes of the conventional cell."], "structure": {"cell": {"a": 7.081, "b": 7.014, "c": 9.027, "alpha": 80.05, "beta": 70.37, "gamma": 74.5}, "sites": [["K", "2i", 0.126, 0.4199, 0.2002], ["Ge", "2i", 0.205, 0.9857, 0.8759], ["Ta", "2i", 0.4725, 0.76, 0.4939], ["S", "2i", 0.1168, 0.9477, 0.1422], ["S", "2i", 0.2521, 0.0677, 0.4979], ["S", "2i", 0.2644, 0.5687, 0.4709], ["S", "2i", 0.3479, 0.2416, 0.7966], ["S", "2i", 0.3932, 0.7016, 0.7884]], "relaxed_in": "r²SCAN", "starting_structure": "a calculated one from the Materials Cloud three-dimensional crystals database, as copied in the data set Massive Atomic Diversity"}, "values": {"band_gap_eV": 1.67, "gap_type": "direct", "valence_top_at": "Γ", "conduction_bottom_at": "Γ", "least_direct_gap_eV": 1.67, "band_gap_with_spin_orbit_eV": 1.66, "least_direct_gap_with_spin_orbit_eV": 1.66}, "ground_state": {"method": "r²SCAN", "program": "dft", "energy_above_hull_meV_per_atom": 0, "band_gap_eV": 1.22, "band_gap_with_spin_orbit_eV": 1.21, "magnetic_order": "none"}, "notes_on_the_results": {"notes": ["The conduction bands are as low at the zone-boundary point k = (0, 0, 0.5), to within 0.01 eV."]}, "run_times": {"this_property": ["HSE06 single point with band energies (16 atoms, 48 k-points, bands at 5 k-points): 35 s on 32 vCPUs (AMD EPYC).", "HSE06 single point with band energies (16 atoms, 12 k-points, bands at 1 k-point): 16 s on 16 vCPUs (AMD EPYC).", "HSE06+SOC single point with band energies (16 atoms, 12 k-points, bands at 1 k-point): 72 s on 32 vCPUs (AMD EPYC).", "Together these used 61 vCPU-minutes."]}}